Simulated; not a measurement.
{"formula": "SrPdZn", "space_group": "Pnma", "property": "phonon spectrum", "method": {"name": "harmonic phonons by finite displacements in r²SCAN", "program": "The DFT code for the forces and phonopy 4.13 for the interpolation, with our own scripts for the force constants and sums", "known_error": "In our tests on crystals that r²SCAN makes metals without moments, the entropy at 298 K was typically 2% from the measured one and at worst 13% too low (13 crystals), the highest optical frequency at Γ, without any longitudinal shift, typically 4% and at worst 14% (14), and the zone's boundary wasn't tested."}, "notes": ["The force constants are from frozen waves at 9 distinct wavevectors, on a superlattice that is at least 17 Å across.", "The electrons are smeared by 0.15 eV, which weakens any anomaly that comes from the Fermi surface.", "The sums over the modes are given whether or not the crystal survives to each temperature, and leave out anharmonicity, thermal expansion and the electrons' part.", "The k-points can move a metal's low modes far: in our tests a denser mesh raised one by half in one metal, and made a large imaginary one real in another.", "An instability that the Fermi surface causes between the calculated wavevectors could be missed, as could a weak one to a uniform strain.", "The Debye temperature is that of a Debye spectrum with the same mean frequency, and can lie far from the usual one, which rests on the sound waves.", "The dispersion's lines are in the reciprocal axes of the conventional cell, and run from Γ up to the wave that doubles the primitive cell. A point with * is interpolated, which is least sure for the lowest branches, and can make a real mode imaginary.", "Wavevectors q are in the reciprocal axes of the conventional cell."], "structure": {"cell": {"a": 7.509, "b": 4.557, "c": 7.791}, "sites": [["Sr", "4c", 0.0087, 0.25, 0.1961], ["Pd", "4c", 0.3081, 0.25, 0.9074], ["Zn", "4c", 0.1722, 0.25, 0.5828]], "relaxed_in": "r²SCAN", "starting_structure": "a calculated one from the Materials Cloud three-dimensional crystals database, as copied in the data set Massive Atomic Diversity"}, "values": {"has_imaginary_modes": false, "highest_frequency_cm-1": 167, "optical_frequencies_at_gamma_cm-1": [55, 68, 75, 77, 77, 81, 84, 85, 86, 87, 88, 92, 100, 105, 105, 106, 110, 112, 112, 114, 115, 125, 131, 140, 144, 145, 145, 150, 150, 151, 154, 158, 160], "frequencies_at_zone_boundary_cm-1": {"q = (1/2, 0, 0)": [40, 40, 41, 41, 70, 70, 75, 75, 81, 81, 84, 84, 87, 87, 100, 100, 100, 100, 108, 108, 112, 112, 115, 115, 131, 131, 140, 140, 143, 143, 149, 149, 154, 154, 155, 155], "q = (0, 0, 1/2)": [40, 40, 47, 47, 66, 66, 70, 70, 79, 79, 80, 80, 92, 92, 92, 92, 95, 95, 115, 115, 118, 118, 119, 119, 124, 124, 132, 132, 146, 146, 150, 150, 156, 156, 160, 160], "q = (1/2, 0, 1/2)": [52, 52, 54, 54, 55, 55, 68, 68, 72, 72, 85, 85, 96, 96, 98, 98, 101, 101, 112, 112, 116, 116, 119, 119, 121, 121, 128, 128, 147, 147, 151, 151, 152, 152, 159, 159], "q = (0, 1/2, 0)": [55, 55, 67, 67, 69, 69, 77, 77, 81, 81, 81, 81, 94, 94, 97, 97, 100, 100, 106, 106, 112, 112, 112, 112, 128, 128, 133, 133, 148, 148, 154, 154, 156, 156, 163, 163], "q = (0, 1/2, 1/2)": [56, 56, 68, 68, 70, 70, 74, 74, 78, 78, 89, 89, 93, 93, 95, 95, 97, 97, 102, 102, 111, 111, 114, 114, 134, 134, 138, 138, 145, 145, 152, 152, 153, 153, 167, 167], "q = (1/2, 1/2, 0)": [63, 63, 63, 63, 70, 70, 70, 70, 84, 84, 84, 84, 91, 91, 91, 91, 105, 105, 105, 105, 115, 115, 115, 115, 126, 126, 126, 126, 150, 150, 150, 150, 160, 160, 160, 160], "q = (1/2, 1/2, 1/2)": [64, 64, 64, 64, 69, 69, 69, 69, 85, 85, 85, 85, 94, 94, 94, 94, 101, 101, 101, 101, 108, 108, 108, 108, 137, 137, 137, 137, 150, 150, 150, 150, 158, 158, 158, 158]}, "dispersion_cm-1": {"(ζ, 0, 0)": {"ζ = 0": [0, 0, 0, 55, 68, 75, 77, 77, 81, 84, 85, 86, 87, 88, 92, 100, 105, 105, 106, 110, 112, 112, 114, 115, 125, 131, 140, 144, 145, 145, 150, 150, 151, 154, 158, 160], "ζ = 1/4*": [20, 22, 39, 53, 57, 74, 77, 81, 81, 83, 85, 86, 86, 92, 93, 94, 106, 106, 107, 108, 109, 112, 114, 116, 126, 134, 138, 142, 144, 146, 148, 151, 152, 152, 156, 158], "ζ = 1/2": [40, 40, 41, 41, 70, 70, 75, 75, 81, 81, 84, 84, 87, 87, 100, 100, 100, 100, 108, 108, 112, 112, 115, 115, 131, 131, 140, 140, 143, 143, 149, 149, 154, 154, 155, 155]}, "(0, ζ, 0)": {"ζ = 0": [0, 0, 0, 55, 68, 75, 77, 77, 81, 84, 85, 86, 87, 88, 92, 100, 105, 105, 106, 110, 112, 112, 114, 115, 125, 131, 140, 144, 145, 145, 150, 150, 151, 154, 158, 160], "ζ = 1/4*": [34, 41, 55, 69, 69, 73, 75, 78, 82, 82, 84, 87, 88, 91, 92, 94, 97, 99, 101, 104, 109, 115, 118, 123, 127, 132, 132, 138, 142, 146, 155, 156, 157, 157, 158, 160], "ζ = 1/2": [55, 55, 67, 67, 69, 69, 77, 77, 81, 81, 81, 81, 94, 94, 97, 97, 100, 100, 106, 106, 112, 112, 112, 112, 128, 128, 133, 133, 148, 148, 154, 154, 156, 156, 163, 163]}, "(0, 0, ζ)": {"ζ = 0": [0, 0, 0, 55, 68, 75, 77, 77, 81, 84, 85, 86, 87, 88, 92, 100, 105, 105, 106, 110, 112, 112, 114, 115, 125, 131, 140, 144, 145, 145, 150, 150, 151, 154, 158, 160], "ζ = 1/4*": [21, 23, 36, 54, 65, 68, 76, 77, 79, 79, 83, 86, 86, 89, 92, 96, 101, 103, 110, 113, 113, 116, 116, 119, 124, 125, 135, 140, 145, 148, 148, 149, 155, 157, 158, 160], "ζ = 1/2": [40, 40, 47, 47, 66, 66, 70, 70, 79, 79, 80, 80, 92, 92, 92, 92, 95, 95, 115, 115, 118, 118, 119, 119, 124, 124, 132, 132, 146, 146, 150, 150, 156, 156, 160, 160]}}, "density_of_states": {"bin_width_cm-1": 10, "percent_of_modes": [0, 0, 1, 1, 2, 5, 6, 11, 9, 12, 9, 10, 6, 6, 7, 12, 3]}, "mean_frequency_cm-1": 106, "mean_frequency_by_element_cm-1": {"Sr": 111, "Pd": 87, "Zn": 119}, "debye_temperature_of_the_mean_frequency_K": 203, "widest_gap_cm-1": 0, "zero_point_energy_meV_per_atom": 19.7, "vibrational_free_energy_meV_per_atom": {"50 K": 19, "100 K": 12, "200 K": -16, "298 K": -55, "600 K": -221, "1000 K": -502}, "vibrational_entropy_J_per_K_mol_atoms": {"50 K": 6.7, "100 K": 18.4, "200 K": 33.9, "298 K": 43.5, "600 K": 60.7, "1000 K": 73.4}, "isochoric_heat_capacity_J_per_K_mol_atoms": {"50 K": 12.5, "100 K": 20.4, "200 K": 23.7, "298 K": 24.4, "600 K": 24.8, "1000 K": 24.9}, "isochoric_specific_heat_at_298_K_J_per_g_K": 0.282, "mean_on_site_force_constant_N_per_m": {"Sr": 69, "Pd": 52, "Zn": 59}, "rms_displacement_along_one_axis_at_298_K_Å": {"Sr": 0.105, "Pd": 0.113, "Zn": 0.113}, "rms_displacement_along_one_axis_at_0_K_Å": {"Sr": 0.044, "Pd": 0.045, "Zn": 0.05}, "rms_displacement_by_axis_at_298_K_Å": {"Sr": {"a": 0.102, "b": 0.108, "c": 0.105}, "Pd": {"a": 0.119, "b": 0.105, "c": 0.116}, "Zn": {"a": 0.121, "b": 0.107, "c": 0.111}}}, "ground_state": {"method": "r²SCAN", "program": "dft", "energy_above_hull_meV_per_atom": 0, "magnetic_order": "none"}, "notes_on_the_results": {"notes": ["The zone's boundary is listed only where a wave doubles the cell. The softest mode there has 44% of its kinetic energy on Pd, 33% on Sr and 24% on Zn, and moves the atoms mostly along b.", "The spectrum has no gap wider than 6 cm⁻¹."]}, "run_times": {"this_property": ["r²SCAN single point, 69 runs: from 15 s (12 atoms, 432 k-points) to 4.9 min (48 atoms, 108 k-points) on 16 vCPUs, summing to 2.3 h.", "phonopy, phonon spectrum and thermal properties from given force constants (12 atoms): 1 s on 4 vCPUs (AMD EPYC).", "phonopy, phonon density of states from given force constants (12 atoms): 1 s on 4 vCPUs (AMD EPYC).", "phonopy, phonon dispersion from given force constants (12 atoms): 1 s on 4 vCPUs (AMD EPYC).", "Together these used 36 vCPU-hours."]}}